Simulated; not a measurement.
{"formula": "Y2TiRh4Ge3", "space_group": "P-4m2", "property": "relaxed structure and formation energy", "method": {"name": "r²SCAN", "program": "dft", "known_error": "On alloys and other crystals with few anions or none in our tests, it missed measured formation enthalpies by 0.05 eV per atom and volumes by 1.5% on average. Its competing phases and elements may have used any of our builds. Put on one zero, their energies agreed within 0.13 meV per atom in nine of ten, but about one magnetic run in fifty ended in another state."}, "notes": ["A learned potential took the relaxation's first steps, and DFT finished it. No distortion of lower symmetry was looked for, except any that an order of spins or orbitals brings, so the crystal may be unstable against one.", "The hull is built from a list of measured and predicted phases of these elements, in the same method. Most of those were relaxed by a learned potential and then loosely by DFT, which in a few left the potential's cell as it was.", "In our tests the cohesive energies of 22 transition metals missed by 0.4 eV per atom on average, and a compound carries its elements' errors in proportion.", "The states at the Fermi level are averaged over about 0.1 eV.", "A label such as Rh1 counts that element's sites, in the structure's order.", "The formation energy is relative to hcp Y (ferromagnetic in r²SCAN, unlike the real metal; the moments lower that metal by about 40 meV per Y atom), ω-Ti (lower in r²SCAN than its usual form), fcc Rh and diamond Ge.", "Our list of phases has no other structure of this formula, so none was compared."], "structure": {"cell": {"a": 4.068, "c": 10.657}, "sites": [["Y", "2g", 0, 0.5, 0.2603], ["Ti", "1a", 0, 0, 0], ["Rh", "1c", 0.5, 0.5, 0.5], ["Rh", "1d", 0, 0, 0.5], ["Rh", "2g", 0, 0.5, 0.8581], ["Ge", "1b", 0.5, 0.5, 0], ["Ge", "2g", 0, 0.5, 0.6287]], "relaxed_in": "r²SCAN", "before_relaxation": {"source": "a calculated one from the Alexandria database", "space_group": "P-4m2", "cell": {"a": 4.088, "c": 10.766}, "sites": [["Y", "2g", 0, 0.5, 0.2604], ["Ti", "1a", 0, 0, 0], ["Rh", "1c", 0.5, 0.5, 0.5], ["Rh", "1d", 0, 0, 0.5], ["Rh", "2g", 0, 0.5, 0.8579], ["Ge", "1b", 0.5, 0.5, 0], ["Ge", "2g", 0, 0.5, 0.6295]]}}, "values": {"formation_energy_eV_per_atom": -0.951, "energy_above_hull_meV_per_atom": 21, "cohesive_energy_eV_per_atom": 5.58, "band_gap_eV": 0.0, "states_at_fermi_level_per_eV_per_atom": 0.5, "unenhanced_sommerfeld_coefficient_mJ_per_K2_per_mol_of_atoms": 1.19, "density_g_per_cm3": 8.05, "volume_Å3_per_atom": 17.64, "magnetic_order": "none", "dimensions_of_bonding": 3, "is_polar": false, "nearest_neighbours_Å": {"Rh–Ge": 2.44, "Ti–Rh": 2.53, "Y–Ge": 3.11}, "neighbours": {"Y": "6 Ge (4 at 3.11 and 2 at 3.44 Å), 8 Rh (4 at 3.14 and 4 at 3.27 Å) and 2 Ti at 3.44 Å [1 more Ge at 3.93 Å]", "Ti": "4 Rh at 2.53 Å, 4 Ge at 2.88 Å and 4 Y at 3.44 Å [distorted cuboctahedron]", "Rh1 and Rh2": "4 Ge at 2.45 Å, 4 Rh at 2.88 Å and 4 Y at 3.27 Å", "Rh3": "3 Ge (1 at 2.44 and 2 at 2.53 Å), 2 Ti at 2.53 Å and 4 Y at 3.14 Å", "Ge1": "4 Rh at 2.53 Å, 4 Ti at 2.88 Å and 4 Y at 3.44 Å [distorted cuboctahedron]", "Ge2": "5 Rh (1 at 2.44 and 4 at 2.45 Å) and 4 Y at 3.11 Å"}, "shortest_distances_of_other_pairs_Å": {"Ge–Ge": 3.98}, "lowest_mixture_of_other_formulas": [{"formula": "Y4Rh7Ge6", "space_group": "Im-3m", "share_of_atoms": 0.493, "formation_energy_eV_per_atom": -1.001, "structure_is_by_analogy": true}, {"formula": "YRhGe", "space_group": "Pnma", "share_of_atoms": 0.252, "formation_energy_eV_per_atom": -1.051, "structure_is_from": "the Materials Project"}, {"formula": "Ti9Rh11", "space_group": "I4/m", "share_of_atoms": 0.129, "formation_energy_eV_per_atom": -0.842, "structure_is_from": "our own calculations"}, {"formula": "TiRhGe", "space_group": "Ima2", "share_of_atoms": 0.126, "formation_energy_eV_per_atom": -0.833, "structure_is_from": "the Materials Project"}], "energy_above_that_mixture_meV_per_atom": 21}, "notes_on_the_results": {"notes": ["No lower state came from starting with parallel or opposed spins."]}, "run_times": {"relaxation_and_ground_state": ["The learned potential PET-MAD, first guess at the structure, which DFT may not use (10 atoms): 11 s on 4 vCPUs (Intel Xeon).", "r²SCAN single point, 9 runs: from 13 s (10 atoms, 196 k-points, light settings) to 55 s (20 atoms, 98 k-points, spin-polarised, light settings) on 4 vCPUs (AMD EPYC), summing to 3.5 min.", "r²SCAN single point, 2 runs (20 atoms, spin-polarised, light settings): 10 s (100 k-points) and 32 s (128 k-points) on 16 vCPUs (AMD EPYC).", "r²SCAN relaxation (10 atoms, 256 k-points, 5 steps): 11 s on 16 vCPUs (AMD EPYC).", "r²SCAN single point with band energies (10 atoms, 256 k-points, bands at 126 k-points): 15 s on 16 vCPUs (AMD EPYC).", "Together these used 33 vCPU-minutes."]}}